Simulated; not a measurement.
{"formula": "CsNaTiSe3", "space_group": "Cmcm", "property": "effective masses", "method": {"name": "r²SCAN+rVV10 without spin–orbit coupling or phonons, as the bare bands' conductivity masses, averaged over each edge's carriers at 300 K", "program": "The DFT code and BoltzTraP2 26.3.1", "known_error": "In our tests against HSE06 with spin–orbit coupling, r²SCAN's mean masses were 8% off for the electrons of 12 semiconductors and 13% off for the holes of nine, which were mostly too light."}, "notes": ["A carrier's mass is the harmonic mean over directions.", "The distance to the next band is the least at one k-point, among the states within 0.1 eV of the edge.", "Coordinates of k are in the reciprocal axes of the conventional cell.", "The remaining notes are on the crystal's structure and ground state.", "The gap in r²SCAN+rVV10 is typically 20 to 30% too narrow, by our tests."], "structure": {"cell": {"a": 7.494, "b": 13.447, "c": 7.095}, "sites": [["Cs", "4c", 0, 0.2551, 0.25], ["Na", "4c", 0, 0.569, 0.25], ["Ti", "4c", 0, 0.9481, 0.25], ["Se", "4c", 0, 0.7763, 0.25], ["Se", "8e", 0.2245, 0, 0]], "relaxed_in": "r²SCAN+rVV10", "starting_structure": "a calculated one, made by putting other elements into a structure from the Materials Project or the Crystallography Open Database and relaxing it with the learned potential PET-OMat"}, "values": {"electron_mass_mₑ": 0.88, "electron_masses_by_direction_mₑ": {"along c": 0.43, "along a": 1.0, "along b": 11}, "electron_density_of_states_mass_mₑ": 1.4, "effective_density_of_conduction_states_at_300_K_per_cm3": 4.2e+19, "conduction_bottom_at": "Γ", "distance_to_the_next_conduction_band_eV": 0.57, "hole_mass_mₑ": 0.96, "hole_masses_by_direction_mₑ": {"along c": 0.46, "along b": 1.1, "along a": 12}, "hole_density_of_states_mass_mₑ": 2.5, "effective_density_of_valence_states_at_300_K_per_cm3": 9.9e+19, "valence_top_at": "near k = (0.33, 1, 0)", "distance_to_the_next_valence_band_eV": 0.04}, "ground_state": {"method": "r²SCAN+rVV10", "program": "dft", "energy_above_hull_meV_per_atom": 11, "magnetic_order": "none"}, "run_times": {"this_property": ["r²SCAN+rVV10 single point with band energies, 5 runs (12 atoms, 36 k-points): from 6 s (bands at 36 k-points) to 24 s (bands at 174 k-points) on 16 vCPUs, summing to 81 s.", "r²SCAN+rVV10 single point with band energies (12 atoms, 36 k-points, bands at 1 k-point): 17 s on 4 vCPUs (Intel Xeon).", "BoltzTraP2, band interpolation and Boltzmann transport (12 atoms, 6 bands, 429 irreducible k-points): 4 s on 4 vCPUs (AMD EPYC).", "Together these used 23 vCPU-minutes."]}}